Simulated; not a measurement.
{"formula": "BaNiIn", "space_group": "C2/m", "property": "surface energy and work function", "of": {"face": "(0 0 1)", "termination": "Ba, with In at 0.83 Å beneath it as cut"}, "method": {"name": "r²SCAN on a slab", "program": "dft", "known_error": "In our r²SCAN tests, work functions were 0.2 eV too low on average and up to 0.7 (37 faces of 16 crystals), and five elements' mean surface energies within 21% of measurement; compounds' are untested."}, "notes": ["The slab has no spin, so any moment that Ni would take up at the face is left out.", "The surface stress is rough: in our test on one face of a metal, it went from 0.8 to 1.9 N/m with the mesh and the thickness.", "The cut breaks 14.2 Ba–In (3.75 Å) and 7.1 Ba–Ni (3.58 Å) bonds per nm², for the two new faces together.", "The slab is bare and stoichiometric. A learned potential (PET-OMat) chose its cut and starting positions, from which r²SCAN relaxed it. A reconstruction may have been missed, and no other thickness was tried."], "structure": {"cell": {"a": 13.1, "b": 4.31, "c": 6.036, "beta": 99.18}, "sites": [["Ba", "4i", 0.1168, 0, 0.317], ["Ni", "4i", 0.2168, 0, 0.9052], ["In", "4i", 0.3914, 0, 0.1776]], "relaxed_in": "r²SCAN", "starting_structure": "a calculated one from the Alexandria database", "slab": {"atoms": 18, "thickness_A": 17.9, "surface_cell": {"a": 4.31, "b": 6.9, "gamma": 71.8}}}, "values": {"surface_energy_J_per_m2": 0.47, "work_function_eV": 2.26, "tensile_surface_stress_averaged_over_directions_N_per_m": 0.7, "outer_atoms_move_out_from_slab_middle_A": {"Ba": -0.06}}, "ground_state": {"method": "r²SCAN", "program": "dft", "energy_above_hull_meV_per_atom": 70, "magnetic_order": "none"}, "run_times": {"this_property": ["The learned potential PET-OMat, first guess at the structure, which DFT may not use (6 atoms): 6 s on 4 vCPUs (AMD EPYC).", "The learned potential PET-OMat, screening and relaxations of candidate slabs, 3 runs (at most 112 atoms): from 26 s (1 face) to 77 s (14 faces) on 16 vCPUs, summing to 2.3 min.", "r²SCAN relaxation in a fixed cell, 4 runs (cell with vacuum): from 16 s (12 atoms, 54 k-points, 4 steps) to 48 s (18 atoms, 45 k-points, 5 steps) on 16 vCPUs, summing to 2.1 min.", "r²SCAN single point, 7 runs: from 24 s (12 atoms, 117 k-points, cell with vacuum) to 51 s (18 atoms, 91 k-points, cell with vacuum) on 16 vCPUs (Intel Xeon), summing to 4.5 min.", "Together these used 2.4 vCPU-hours.", "These runs were for 4 cuts of its faces together."]}}